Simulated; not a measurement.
{"formula": "LiMgAsO4", "space_group": "Cmcm", "property": "band gap", "method": {"name": "HSE06, without phonons or spin–orbit coupling, but for the values that name the coupling", "program": "dft", "known_error": "In our tests on crystals other than halides to which it gave 4 to 6 eV, HSE06 missed 14 measured band gaps by 0.4 eV on average, nearly always too narrow, and 28 edges of absorption by as much, either way."}, "notes": ["Coordinates of k are in the reciprocal axes of the conventional cell."], "values": {"band_gap_eV": 5.45, "gap_type": "indirect", "valence_top_at": "zone-boundary point k = (0, 1, 0)", "conduction_bottom_at": "Γ", "least_direct_gap_eV": 5.5, "least_direct_gap_at": "Γ", "band_gap_with_spin_orbit_eV": 5.45}, "structure": {"cell": {"a": 5.569, "b": 8.503, "c": 6.213}, "sites": [["Li", "4c", 0, 0.3352, 0.25], ["Mg", "4a", 0, 0, 0], ["As", "4c", 0, 0.6495, 0.25], ["O", "8f", 0, 0.239, 0.529], ["O", "8g", 0.239, 0.522, 0.25]], "relaxed_in": "r²SCAN", "starting_structure": "a calculated one from the Open Quantum Materials Database"}, "ground_state": {"method": "r²SCAN", "program": "dft", "energy_above_hull_meV_per_atom": 8, "band_gap_eV": 4.23, "magnetic_order": "none"}, "notes_on_the_results": {"notes": ["Spin–orbit coupling doesn't change the gap in r²SCAN on this structure, and so is taken not to change HSE06's."]}, "run_times": {"this_property": ["HSE06 single point with band energies (14 atoms, 45 k-points, bands at 3 k-points): 10 s on 16 vCPUs (AMD EPYC).", "r²SCAN+SOC single point with band energies (14 atoms, 60 k-points, with a search for the band edges over many further k-points): 10 s on 16 vCPUs (Intel Xeon).", "Together these used 5.3 vCPU-minutes.", "Of these, the runs added for a study of the band edges with spin–orbit coupling (methods run: r²SCAN+SOC) used 2.7 vCPU-minutes.", "A calculation may also rest on runs that weren't added for it."]}}